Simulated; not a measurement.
{"material": "amorphous SiO₂/largely crystalline HfO₂ with an oxide layer of 75% Ca and 25% Zr", "family": "dipole layers between amorphous silica and largely crystalline hafnia", "design": {"dopant": "Ca", "codopant": "Zr", "share": 25}, "added_cations_1e14_per_cm2": {"Ca": 5.44, "Zr": 1.81}, "method": "Learned potentials made this structure. NEP89 quenched the two films, and PET-MAD relaxed them, and then, with every mass set to 25 u, melted the middle of the stack at 5000 K, held it at 3200 K for 4.5 ps, cooled it to 1400 K in 9 ps and then to 100 K, and relaxed it. r²SCAN at 500 eV (PAW, Γ point, dipole correction) then relaxed it for up to 12 steps, towards 0.12 eV/Å. Atoms tagged 0 stayed where the potentials put them, and those tagged 2 moved as one body. The undoped stacks' and crystalline oxides' values were calculated beforehand in the DFT code, with the same PAW files. A threshold shift is the vacuum step of a blank, which is the same stack with a layer of HfO₂, less this stack's.", "check_against_measurements": "This method missed its check: for six elements, differences between mean shifts were 0.32 V off, where 0.25 was allowed and predicting no change gives 0.44. That supports a large change's direction, and not its size. The other quantities are unchecked. No measured shift was compared for Ca. No measured shift was compared for Zr.", "limits": "There is no silicon channel, gate metal or fixed charge, and the layer was put at the interface by hand. The potentials have no explicit long-range electrostatics. PET-MAD's energies favour large dipoles more than r²SCAN's do, so it probably exaggerates differences between layers. The slab's free faces can set its gap. The melt's height is fixed by an assumed volume for each oxide, which the added thickness mostly repeats.", "note": "This is one small glass. Its step scatters from glass to glass by 0.6 to 1.2 V, depending on the layer, so only the mean of many is a prediction. A state's shares are as the DFT code divides it among the atoms, and another division would give other shares.", "zero_of_the_shifts": "The blank only adds HfO₂ to HfO₂, which should shift nothing, yet its vacuum step lies 0.26 ± 0.05 V from that of the stack with no layer, for an unknown cause. So the zero of these shifts is unsure by about that much, and those from the blank were mostly more negative than the measured ones.", "threshold_shift_of_all_cells_V": {"mean": -0.646, "standard_error": 0.07, "cells": 127, "mean_from_the_stack_with_no_layer": -0.382}, "r2SCAN": {"vacuum_step_hafnia_less_silica_eV": -1.56, "slab_gap_eV": 3.924, "highest_filled_state_shares": {"O": 0.93, "Si": 0.04, "Hf": 0.0, "Zr": 0.0, "Ca": 0.02}, "lowest_empty_state_shares": {"O": 0.4, "Si": 0.0, "Hf": 0.59, "Zr": 0.01, "Ca": 0.0}, "threshold_shift_V": -0.066, "largest_force_left_eV_per_angstrom": 4.094, "dopants": {"Ca": {"effective_coordination_number": 4.98, "oxygen_bond_angstrom": 2.335, "share_of_its_oxygens_on_Si": 0.65, "share_of_its_oxygens_on_Hf": 0.5}, "Zr": {"effective_coordination_number": 4.31, "oxygen_bond_angstrom": 2.034, "share_of_its_oxygens_on_Si": 0.4, "share_of_its_oxygens_on_Hf": 0.8}}, "Si_O_Si_bridges": 40, "oxygens_on_one_Si": 16, "O_O_bonds": 0}, "structure_from_the_learned_potentials": {"cell_angstrom": [10.5, 10.5, 29.0], "elements": "O Si O O O O O O O O O O O Si Si Si O O Si Si O O O O Si Si O Si Si O Si O Si O O O O Si O Si Si O O O Si O O O O O Si O O O O O O O Si O Si O Si O O Si Si Si Si O O O O Hf O O O Hf O O O Hf O O Hf O O Hf Hf O O Hf O O O O Hf O O O O Hf Hf O Hf O Hf Hf O Hf O O O Hf O O Hf O O Hf O O O Hf Hf O Hf O O O O Hf Hf O O Hf O O O O O Hf O O Zr O Ca O O O Ca Ca O O Ca Zr O Ca Ca O O O", "tags": "100110001110111100110010000011100110110001111101011010011110000111001100121121222111221122211111122121222221211212221121221121112212211221112221111111111111111111", "positions_angstrom": [[8.036, 9.511, 12.303], [8.002, 7.991, 6.152], [7.133, 3.147, 7.523], [7.909, 6.57, 9.616], [3.566, 5.879, 11.118], [8.863, 3.274, 5.615], [6.727, 7.056, 5.765], [1.797, 2.548, 8.602], [9.977, 7.55, 12.376], [3.22, 8.611, 12.902], [4.386, 4.981, 15.644], [3.029, 1.208, 6.688], [0.06, 10.045, 12.239], [9.087, 7.231, 16.201], [9.549, 3.675, 11.56], [3.289, 5.956, 16.37], [7.755, 9.486, 5.49], [6.931, 1.698, 5.266], [6.589, 3.64, 10.951], [4.264, 9.738, 12.445], [6.109, 5.636, 7.898], [7.339, 0.576, 7.626], [10.453, 3.585, 10.23], [2.779, 5.827, 8.504], [5.842, 5.8, 6.311], [6.678, 1.872, 8.393], [9.803, 2.257, 8.071], [6.895, 0.259, 6.068], [4.339, 8.755, 9.558], [1.779, 5.65, 16.102], [0.526, 6.295, 12.138], [10.271, 7.116, 8.283], [10.006, 3.238, 6.752], [8.843, 5.824, 15.474], [5.83, 3.079, 12.249], [5.298, 10.439, 6.07], [5.937, 4.944, 10.282], [2.677, 1.609, 13.094], [10.113, 4.796, 7.198], [2.876, 5.554, 6.904], [8.895, 7.682, 8.941], [6.867, 2.29, 9.969], [8.062, 4.165, 11.361], [3.356, 2.95, 13.67], [9.349, 8.925, 11.71], [9.395, 2.115, 12.17], [8.03, 8.326, 7.737], [2.887, 8.079, 9.759], [1.516, 6.285, 6.319], [5.379, 9.976, 13.576], [0.137, 1.086, 11.738], [4.183, 9.732, 8.236], [6.396, 1.904, 14.599], [0.881, 2.665, 6.103], [4.234, 6.1, 6.18], [9.342, 8.728, 10.094], [1.069, 6.337, 10.625], [4.856, 9.495, 10.916], [2.616, 6.473, 10.011], [3.01, 3.944, 6.71], [10.464, 6.344, 6.859], [6.355, 4.455, 5.496], [4.367, 0.51, 7.273], [10.268, 4.82, 12.478], [0.209, 0.988, 10.128], [6.332, 6.222, 9.358], [2.219, 2.569, 7.022], [7.271, 3.165, 5.91], [0.355, 2.345, 9.274], [5.452, 7.572, 9.396], [9.401, 7.14, 5.853], [5.075, 1.674, 8.176], [7.26, 9.802, 19.857], [9.138, 10.046, 23.306], [5.838, 6.866, 17.987], [0.51, 10.012, 19.533], [5.637, 8.583, 21.913], [9.369, 5.934, 19.614], [2.137, 0.806, 21.726], [2.138, 3.331, 21.914], [7.388, 0.84, 23.682], [7.358, 8.358, 18.37], [3.966, 1.806, 20.086], [9.333, 7.043, 17.872], [7.386, 7.464, 22.202], [3.886, 6.09, 23.674], [9.089, 1.744, 17.988], [5.266, 3.4, 14.244], [2.138, 10.048, 23.307], [3.889, 8.898, 23.734], [9.136, 0.8, 21.723], [5.561, 0.477, 19.528], [7.421, 1.873, 20.026], [5.704, 9.442, 17.816], [2.023, 2.157, 18.216], [7.529, 6.971, 19.964], [7.361, 2.938, 18.078], [3.888, 0.84, 23.677], [2.138, 8.581, 21.915], [6.13, 5.336, 13.965], [5.638, 6.057, 21.721], [2.216, 6.067, 19.608], [3.887, 2.215, 22.207], [9.137, 3.326, 21.918], [5.638, 4.8, 23.303], [7.384, 3.65, 23.732], [3.886, 7.467, 22.204], [0.13, 3.09, 18.264], [7.386, 8.898, 23.729], [4.081, 8.153, 18.075], [3.661, 9.963, 19.122], [0.389, 3.647, 23.732], [6.108, 4.098, 19.045], [5.638, 10.049, 23.306], [9.139, 8.577, 21.914], [0.385, 6.088, 23.682], [9.044, 0.483, 19.603], [3.993, 7.381, 20.031], [9.141, 6.05, 21.722], [2.162, 0.737, 19.642], [2.132, 6.055, 21.724], [3.888, 3.65, 23.732], [3.873, 1.965, 16.148], [0.444, 8.841, 17.841], [0.387, 7.461, 22.208], [5.866, 1.568, 17.903], [5.337, 5.723, 19.695], [2.05, 7.724, 18.267], [0.388, 8.897, 23.734], [7.387, 6.091, 23.674], [3.686, 4.729, 20.144], [2.137, 4.799, 23.306], [7.386, 2.213, 22.208], [0.374, 7.176, 20.125], [6.826, 4.003, 16.4], [0.388, 2.212, 22.206], [5.637, 3.332, 21.912], [8.988, 9.56, 18.06], [3.593, 5.704, 17.986], [0.726, 4.808, 19.185], [5.64, 0.806, 21.725], [9.138, 4.798, 23.306], [0.385, 0.838, 23.678], [0.253, 2.0, 20.057], [6.581, 5.815, 15.782], [3.821, 7.515, 16.12], [5.473, 0.306, 15.758], [0.544, 2.947, 16.255], [8.878, 4.274, 18.584], [7.552, 7.818, 16.238], [0.35, 4.782, 14.81], [4.086, 3.229, 18.179], [2.039, 0.648, 14.276], [1.365, 2.004, 12.232], [6.901, 0.85, 12.6], [2.002, 1.505, 16.129], [3.61, 0.725, 12.158], [1.307, 8.754, 14.033], [3.846, 6.456, 13.115], [10.325, 8.192, 15.844], [1.521, 6.408, 13.39], [1.538, 10.213, 16.939]]}, "structure_after_r2SCAN": {"cell_angstrom": [10.5, 10.5, 29.0], "elements": "O Si O O O O O O O O O O O Si Si Si O O Si Si O O O O Si Si O Si Si O Si O Si O O O O Si O Si Si O O O Si O O O O O Si O O O O O O O Si O Si O Si O O Si Si Si Si O O O O Hf O O O Hf O O O Hf O O Hf O O Hf Hf O O Hf O O O O Hf O O O O Hf Hf O Hf O Hf Hf O Hf O O O Hf O O Hf O O Hf O O O Hf Hf O Hf O O O O Hf Hf O O Hf O O O O O Hf O O Zr O Ca O O O Ca Ca O O Ca Zr O Ca Ca O O O", "tags": "100110001110111100110010000011100110110001111101011010011110000111001100121121222111221122211111122121222221211212221121221121112212211221112221111111111111111111", "positions_angstrom": [[8.018, 9.323, 12.358], [8.002, 7.991, 6.152], [7.133, 3.147, 7.523], [7.905, 6.58, 9.619], [3.628, 5.902, 11.081], [8.863, 3.274, 5.615], [6.727, 7.056, 5.765], [1.797, 2.548, 8.602], [10.014, 7.478, 12.356], [3.488, 8.535, 12.922], [5.717, 4.401, 16.034], [3.029, 1.208, 6.688], [0.035, 10.003, 12.232], [10.121, 6.809, 16.216], [9.589, 3.646, 11.557], [4.538, 5.533, 16.181], [7.755, 9.486, 5.49], [6.931, 1.698, 5.266], [6.63, 3.619, 10.931], [4.376, 9.753, 12.402], [6.109, 5.636, 7.898], [7.339, 0.576, 7.626], [10.518, 3.553, 10.243], [2.779, 5.827, 8.504], [5.842, 5.8, 6.311], [6.678, 1.872, 8.393], [9.803, 2.257, 8.071], [6.895, 0.259, 6.068], [4.358, 8.754, 9.547], [3.415, 5.14, 15.259], [0.556, 6.213, 12.133], [10.271, 7.116, 8.283], [10.006, 3.238, 6.752], [10.004, 5.463, 15.362], [5.9, 3.003, 12.212], [5.298, 10.439, 6.07], [5.959, 4.928, 10.291], [2.715, 1.418, 13.149], [10.113, 4.796, 7.198], [2.876, 5.554, 6.904], [8.895, 7.682, 8.941], [6.906, 2.244, 9.966], [8.126, 4.151, 11.247], [3.499, 2.615, 13.904], [9.365, 8.852, 11.719], [9.394, 2.065, 12.093], [8.03, 8.326, 7.737], [2.901, 8.088, 9.779], [1.516, 6.285, 6.319], [5.481, 10.18, 13.477], [0.163, 1.052, 11.768], [4.183, 9.732, 8.236], [7.031, 1.752, 14.375], [0.881, 2.665, 6.103], [4.234, 6.1, 6.18], [9.34, 8.73, 10.094], [1.101, 6.293, 10.62], [4.939, 9.518, 10.869], [2.636, 6.463, 10.006], [3.01, 3.944, 6.71], [10.464, 6.344, 6.859], [6.355, 4.455, 5.496], [4.367, 0.51, 7.273], [10.355, 4.733, 12.5], [0.337, 0.981, 10.166], [6.336, 6.208, 9.358], [2.219, 2.569, 7.022], [7.271, 3.165, 5.91], [0.369, 2.319, 9.269], [5.46, 7.56, 9.394], [9.401, 7.14, 5.853], [5.075, 1.674, 8.176], [8.301, 9.404, 19.824], [10.24, 9.637, 23.317], [6.815, 6.503, 18.097], [1.585, 9.702, 19.488], [6.74, 8.173, 21.924], [10.45, 5.574, 19.635], [3.24, 0.396, 21.737], [3.24, 2.922, 21.926], [8.49, 0.43, 23.693], [8.392, 7.955, 18.347], [5.051, 1.453, 20.086], [10.319, 6.559, 17.854], [8.489, 7.055, 22.214], [4.988, 5.681, 23.685], [10.208, 1.336, 18.025], [5.739, 3.094, 14.292], [3.24, 9.638, 23.318], [4.991, 8.489, 23.745], [10.238, 0.391, 21.734], [6.623, 0.12, 19.48], [8.471, 1.452, 20.045], [6.767, 9.081, 17.757], [3.092, 1.816, 18.165], [8.598, 6.595, 19.988], [8.463, 2.535, 18.127], [4.99, 0.431, 23.689], [3.24, 8.171, 21.926], [6.994, 4.791, 14.011], [6.74, 5.647, 21.732], [3.267, 5.787, 19.561], [4.99, 1.806, 22.218], [10.24, 2.916, 21.929], [6.74, 4.39, 23.314], [8.487, 3.241, 23.744], [4.988, 7.057, 22.215], [1.198, 2.765, 18.358], [8.489, 8.489, 23.74], [5.153, 7.788, 18.032], [4.739, 9.618, 19.087], [1.491, 3.238, 23.744], [7.15, 3.76, 18.935], [6.741, 9.64, 23.317], [10.241, 8.168, 21.926], [1.487, 5.679, 23.694], [10.1, 0.061, 19.61], [5.061, 6.988, 19.996], [10.243, 5.64, 21.733], [3.257, 0.404, 19.617], [3.234, 5.645, 21.735], [4.99, 3.24, 23.743], [4.827, 1.811, 15.953], [1.55, 8.623, 17.741], [1.489, 7.051, 22.219], [6.899, 1.226, 17.851], [6.487, 5.355, 19.766], [3.101, 7.51, 18.244], [1.49, 8.488, 23.745], [8.489, 5.682, 23.685], [4.764, 4.407, 19.984], [3.239, 4.389, 23.317], [8.489, 1.803, 22.219], [1.47, 6.82, 20.154], [8.385, 3.555, 16.405], [1.49, 1.803, 22.218], [6.74, 2.923, 21.923], [10.051, 9.126, 18.082], [4.25, 5.376, 17.766], [1.785, 4.527, 19.102], [6.742, 0.397, 21.736], [10.24, 4.388, 23.317], [1.488, 0.428, 23.689], [1.406, 1.659, 20.102], [7.747, 5.23, 15.7], [5.113, 7.08, 16.068], [6.325, 0.112, 15.635], [1.557, 2.84, 16.334], [9.924, 3.777, 18.963], [8.562, 7.329, 16.227], [1.447, 4.414, 14.59], [5.136, 2.953, 18.147], [2.251, 0.392, 14.336], [1.327, 1.92, 12.483], [7.078, 0.796, 12.302], [2.912, 1.365, 16.032], [3.5, 0.602, 12.044], [1.434, 8.732, 13.768], [3.912, 6.358, 13.111], [11.305, 7.85, 15.871], [1.626, 6.396, 13.31], [2.582, 10.016, 16.883]]}, "run_times": ["melt and quench of 2 cells with the learned potential PET-MAD, 64 runs (162 atoms): 1,955 to 5,903 s each on 4 vCPUs (AMD EPYC, Intel Xeon).", "r²SCAN relaxation, 127 runs (162 atoms): 81 to 926 s each on 16 vCPUs (AMD EPYC, Intel Xeon).", "HSE06 single point, 4 runs (162 atoms): 489 to 983 s each on 16 vCPUs (AMD EPYC, Intel Xeon)."]}